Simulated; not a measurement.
{"title": "The resistivity that dilute O adds to Ni2Al3", "method": "Plane-wave PAW DFT in our DFT code, at 570 eV with a Fermi–Dirac smearing of 0.1 eV. In a small cell of 90 sites, r²SCAN relaxed each defect from one or more shaken starts with no symmetry, and the lowest end was searched for lower electronic and magnetic states in each functional but LAK, which is run without spin, and only where r²SCAN finds no moment. A moment that gains under 0.01 eV is dropped. That form, and up to two within 0.2 eV of it, were then relaxed with their symmetry held in a large cell of 180 sites at the crystal's own lattice, which chose between them. The resistivity is that of a lone defect in the infinite metal, to all orders in the large cell's self-consistent potential (on 3×3×3 k-points), and is averaged over its equivalent sites and orientations. One at.% is one defect for each 100 of the crystal's atoms. Between the sites, a separate search in that small cell began from the host's own relaxed interstitials, with the guest in the place of a neighbouring host atom. Up to five of its lowest new ends were further starts, and were ranked in the large cell too. One is taken if it's lower by about 0.02 eV or more. At the Al site 1a and the Al site 2d, a separate search in that small cell began with the guest in holes beside the empty site, or in the place of an unlike neighbour that had moved onto it. A few of its lowest new ends were further starts, and were ranked in the large cell too. One is taken if it's lower by about 0.02 eV or more. At the Al site 1a and the Al site 2d, a lower form of another sort, with the guest well off that site or a host atom off its own, is given separately, as a pair. Its gain is from the final runs, while the energies of the next lowest ends are the relaxations', so the two can differ. PBEsol, RPBE and LAK take the same structure, scaled to their own volume of the crystal. It's the cold, dilute limit, with no phonons, clusters or Kondo effect, and with no spin–orbit coupling unless that is named.", "our tests": "In our r²SCAN tests on about ten symmetric defects in six good metals, a denser mesh or a smearing of 0.04 eV changed the resistivity by at most 2%, and a cell of half the size by at most 4% (or 5% for one very weak scatterer). On 28 impurities' places, about twice as many fresh starts of the same kinds found nothing lower by more than about 0.01 eV, but other kinds of start often did. The functionals' spread is no bound on the error. For about 270 defects that have a moment in a nonmagnetic host, a smearing of 0.03 eV in the final runs changed the values by a median 1.5%, but about one value in eight by over 10%. Every guest between the sites also had a separate search, which began with it in a host atom's place. That found a lower form for about one in twelve, all in compounds, and their records give that form or tell of it. About half of all the guests between the sites also had a wider search in VASP, which led to a form lower than ours for about 4% of them, so some of the rest probably have one too. Where H, B, C, N, O, F, P, S, Cl or Ar stands for a host atom, it was also searched from farther off that site. That found a lower form or pair at about one site in five, as their records say. Other guests had that search only in a few roomy hosts. About 600 of the searched sites also had a wider search in VASP, which led to a still lower form or pair at about 4% of them, so some of the rest probably have one too.", "lab check": "This method passed its lab check on elemental metals. The main method differed from the measured residual resistivities of 67 solutes and vacancies, in 12 elemental metals, by 30% on average, where our limit for passing is 35%. The 6 vacancies were off by a factor of 1.6 on average (5 too high), and the 12 solutes in cobalt by a factor of 1.6 on average (11 too low). The worst was a magnetic solute, too low by a factor of 4.9 in r²SCAN, but within a quarter in three other functionals. The main method differed from 6 less certain values, among them Ru's only two, by a factor of 2.3 on average. We found no measurement for Rh, Ir or a compound.", "host": {"formula": "Ni2Al3", "structure": "D513", "space group": "P-3m1 (164)", "a, b and c in r²SCAN, Å": [4.006, 4.006, 4.866]}, "defects": [{"defect": "O as an extra atom that has pushed Ni off its site", "the added resistivity in the dilute limit, in µΩ·cm per at.%, as a mean over directions": {"r²SCAN": 30.4, "PBEsol": 29.3, "RPBE": 29.5, "LAK": 30.2}, "the methods' range, as % of their mean": 4, "that resistivity along each axis, in r²SCAN": {"a": 25.9, "c": 39.5}, "that resistivity from the small cell, in r²SCAN": {"relaxed": 30.6}, "the relaxed defect, in r²SCAN": {"nearest atoms' distances from it, Å (and those of their sites in the perfect crystal)": ["1 Al at 1.83 (1.80)", "1 Al at 1.91 (1.90)", "1 Al at 1.98 (2.13)", "1 Al at 2.01 (2.13)"], "largest move of a host atom, Å": 3.0, "its distance from the nearest site, which is Ni's, Å": 1.36, "host atoms that moved over 1 Å": ["Ni by 3.00 Å, to 2.35 Å from the nearest site, which is Al's"], "swelling of the crystal at a fixed number of sites, Å³, from the stress": 2.3, "Bader charge, e": -1.85, "host atoms' median Bader charges, e": {"Ni": -2.75}}, "search": {"starts": 8, "of which ended in this form": 1, "next lowest ends, in r²SCAN": [{"eV higher, in the large cell": 0.71, "nearest atoms": {"Al": 4, "Ni": 1}, "shortest distance, Å": 1.84}, {"eV higher, in the large cell": 0.73, "nearest atoms": {"Al": 2, "Ni": 2}, "shortest distance, Å": 1.73}, {"eV higher, in the small cell": 1.52, "nearest atoms": {"Al": 2, "Ni": 2}, "shortest distance, Å": 1.76}]}, "doubts": ["Some of these results are doubtful; see the notes after them."], "notes_on_the_results": {"doubts": ["A host atom has moved 3.00 Å from its site, so the method is less reliable for it."]}}, {"defect": "O off the middle of the Al site 1a", "the added resistivity in the dilute limit, in µΩ·cm per at.%, as a mean over directions": {"r²SCAN": 28.9, "PBEsol": 27.4, "RPBE": 27.6, "LAK": 30.2}, "the methods' range, as % of their mean": 10, "that resistivity along each axis, in r²SCAN": {"a": 20.9, "c": 45.0}, "that resistivity from the small cell, in r²SCAN": {"relaxed": 29.0, "with the host's atoms left on their sites": 27.4}, "the relaxed defect, in r²SCAN": {"nearest atoms' distances from it, Å (and those of their sites in the perfect crystal)": ["1 Al at 1.80 (1.65)", "2 Ni at 1.97 (2.01)", "1 Ni at 2.00 (2.02)"], "largest move of a host atom, Å": 0.15, "distance from the site's middle, Å": 1.23, "swelling of the crystal at a fixed number of sites, Å³, from the stress": -0.2, "Bader charge, e": -1.32, "host atoms' median Bader charges, e": {"Ni": -2.74}}, "search": {"starts": 6, "of which ended in this form": 6}, "doubts": ["Some of these results are doubtful; see the notes after them."], "notes_on_the_results": {"doubts": ["In r²SCAN it's only metastable, since the same atoms are 1.30 eV lower as a pair: O at a vacancy of Ni, near Ni on the Al site 1a."]}}, {"defect": "O bound to a vacancy on the Al site 2d", "the added resistivity in the dilute limit, in µΩ·cm per at.%, as a mean over directions": {"r²SCAN": 31.0, "PBEsol": 28.9, "RPBE": 29.3, "LAK": 33.0}, "the methods' range, as % of their mean": 13, "that resistivity along each axis, in r²SCAN": {"a": 23.9, "c": 45.1}, "that resistivity from the small cell, in r²SCAN": {"relaxed": 31.0, "with the host's atoms left on their sites": 37.9}, "the relaxed defect, in r²SCAN": {"nearest atoms' distances from it, Å (and those of their sites in the perfect crystal)": ["2 Al at 1.86 (2.01)", "1 Ni at 1.90 (1.62)", "1 Al at 1.97 (2.07)"], "largest move of a host atom, Å": 0.28, "distance from the site's middle, Å": 1.86, "swelling of the crystal at a fixed number of sites, Å³, from the stress": 1.9, "Bader charge, e": -1.67, "host atoms' median Bader charges, e": {"Ni": -2.74}}, "search": {"starts": 7, "of which ended in this form": 3, "next lowest ends, in r²SCAN": [{"eV higher, in the large cell": 0.22, "nearest atoms": {"Al": 3, "Ni": 1}, "shortest distance, Å": 1.8}, {"eV higher, in the small cell": 0.8, "nearest atoms": {"Al": 3, "Ni": 1}, "shortest distance, Å": 1.81}, {"eV higher, in the small cell": 0.89, "nearest atoms": {"Al": 1, "Ni": 3}, "shortest distance, Å": 1.8}]}, "doubts": ["Some of these results are doubtful; see the notes after them."], "notes_on_the_results": {"doubts": ["In r²SCAN it's only metastable, since the same atoms are 0.62 eV lower as a pair: O at a vacancy of Ni, near Ni on the Al site 2d."]}}, {"defect": "O bound to a vacancy on the Ni site", "the added resistivity in the dilute limit, in µΩ·cm per at.%, as a mean over directions": {"r²SCAN": 23.4, "PBEsol": 23.4, "RPBE": 23.5, "LAK": 23.9}, "the methods' range, as % of their mean": 2, "that resistivity along each axis, in r²SCAN": {"a": 20.0, "c": 30.2}, "that resistivity from the small cell, in r²SCAN": {"relaxed": 23.7, "with the host's atoms left on their sites": 25.8}, "the relaxed defect, in r²SCAN": {"nearest atoms' distances from it, Å (and those of their sites in the perfect crystal)": ["1 Al at 1.77 (1.57)", "2 Al at 1.92 (2.07)"], "largest move of a host atom, Å": 0.21, "distance from the site's middle, Å": 1.18, "swelling of the crystal at a fixed number of sites, Å³, from the stress": 1.5, "Bader charge, e": -1.83, "host atoms' median Bader charges, e": {"Ni": -2.75}}, "search": {"starts": 7, "of which ended in this form": 1, "next lowest ends, in r²SCAN": [{"eV higher, in the large cell": 0.0, "nearest atoms": {"Al": 4}, "shortest distance, Å": 1.81}, {"eV higher, in the small cell": 2.29, "nearest atoms": {"Al": 3, "Ni": 1}, "shortest distance, Å": 1.8}]}, "doubts": ["Some of these results are doubtful; see the notes after them."], "notes_on_the_results": {"doubts": ["Another form lies within 0.04 eV, and may be the real one."]}}], "lower pairs": [{"defect": "O at a vacancy of Ni, near Ni on the Al site 1a", "the added resistivity in the dilute limit, in µΩ·cm per at.%, as a mean over directions": {"r²SCAN": 39.6, "PBEsol": 39.9, "RPBE": 40.3}, "its energy less that of O off the middle of the Al site 1a, which has the same atoms, eV": {"r²SCAN": -1.3, "PBEsol": -1.23, "RPBE": -1.19}, "that resistivity along each axis, in r²SCAN": {"a": 33.9, "c": 51.1}, "that resistivity from the small cell, in r²SCAN": {"relaxed": 38.8}, "the cell's moment, μB": {"r²SCAN": 0.81, "PBEsol": 0, "RPBE": 0}, "the relaxed defect, in r²SCAN": {"nearest atoms' distances from it, Å (and those of their sites in the perfect crystal)": ["1 Al at 1.77 (1.56)", "2 Al at 1.88 (2.09)"], "largest move of a host atom, Å": 2.46, "distance from the site's middle, Å": 2.44, "its distance from the nearest site, which is Ni's, Å": 1.14, "host atoms that moved over 1 Å": ["Ni by 2.46 Å, to 0.19 Å from the nearest site, which is Al's"], "swelling of the crystal at a fixed number of sites, Å³, from the stress": -0.7, "Bader charge, e": -1.8, "host atoms' median Bader charges, e": {"Ni": -2.74}}, "search": {"starts": 8, "of which ended in this form": 1, "next lowest ends, in r²SCAN": [{"eV higher, in the large cell": 0.06, "nearest atoms": {"Al": 4}, "shortest distance, Å": 1.81}, {"eV higher, in the large cell": 1.31, "nearest atoms": {"Al": 1, "Ni": 3}, "shortest distance, Å": 1.8}]}, "doubts": ["Some of these results are doubtful; see the notes after them."], "notes_on_the_results": {"doubts": ["It has a moment only in r²SCAN, and r²SCAN tends to overstate metals' moments."]}}, {"defect": "O at a vacancy of Ni, near Ni on the Al site 2d", "the added resistivity in the dilute limit, in µΩ·cm per at.%, as a mean over directions": {"r²SCAN": 38.1, "PBEsol": 35.5, "RPBE": 35.8, "LAK": 40.5}, "the methods' range, as % of their mean": 13, "its energy less that of O bound to a vacancy on the Al site 2d, which has the same atoms, eV": {"r²SCAN": -0.62, "PBEsol": -0.67, "RPBE": -0.62}, "that resistivity along each axis, in r²SCAN": {"a": 30.1, "c": 54.1}, "that resistivity from the small cell, in r²SCAN": {"relaxed": 38.6}, "the relaxed defect, in r²SCAN": {"nearest atoms' distances from it, Å (and those of their sites in the perfect crystal)": ["1 Al at 1.76 (1.54)", "2 Al at 1.90 (2.09)"], "largest move of a host atom, Å": 2.38, "distance from the site's middle, Å": 3.48, "its distance from the nearest site, which is Ni's, Å": 1.15, "host atoms that moved over 1 Å": ["Ni by 2.38 Å, to 0.05 Å from the nearest site, which is Al's"], "swelling of the crystal at a fixed number of sites, Å³, from the stress": -2.3, "Bader charge, e": -1.83, "host atoms' median Bader charges, e": {"Ni": -2.74}}, "search": {"starts": 10, "of which ended in this form": 1, "next lowest ends, in r²SCAN": [{"eV higher, in the large cell": 0.01, "nearest atoms": {"Al": 4}, "shortest distance, Å": 1.83}, {"eV higher, in the large cell": 0.12, "nearest atoms": {"Al": 3}, "shortest distance, Å": 1.77}, {"eV higher, in the large cell": 0.64, "nearest atoms": {"Al": 3, "Ni": 1}, "shortest distance, Å": 1.86}]}, "doubts": ["Some of these results are doubtful; see the notes after them."], "notes_on_the_results": {"doubts": ["Another form lies within 0.04 eV, and may be the real one."]}}], "where it sits": {"about": "Each place's energy over the lowest one's, in eV, with any host atom that it replaces returned to the crystal. Vibrations are left out, and this doesn't say how much dissolves. Those of the lower pairs that have a displaced host atom are left out of all this, and can be the lowest near a bound. The energies depend on the host's chemical potentials, and are given at the two outer bounds, where one of its own point defects costs nothing. A compound that forms a second phase first can stop an eV or more short of either. A functional is left out if those defects lack it, or if in it they would form by themselves. A place that is lowest at both bounds is lowest at any composition, and otherwise these don't settle it.", "at the bound that is rich in Ni": {"as an extra atom that has pushed Ni off its site": {"r²SCAN": 0.0, "PBEsol": 0.0, "RPBE": 0.0}, "off the middle of the Al site 1a": {"r²SCAN": 3.31, "PBEsol": 3.34, "RPBE": 3.01}, "bound to a vacancy on the Al site 2d": {"r²SCAN": 2.31, "PBEsol": 2.34, "RPBE": 2.03}, "bound to a vacancy on the Ni site": {"r²SCAN": 0.25, "PBEsol": 0.27, "RPBE": 0.22}}, "at the bound that is rich in Al": {"as an extra atom that has pushed Ni off its site": {"r²SCAN": 0.74, "PBEsol": 0.65, "RPBE": 0.68}, "off the middle of the Al site 1a": {"r²SCAN": 4.7, "PBEsol": 4.6, "RPBE": 4.28}, "bound to a vacancy on the Al site 2d": {"r²SCAN": 3.7, "PBEsol": 3.6, "RPBE": 3.3}, "bound to a vacancy on the Ni site": {"r²SCAN": 0.0, "PBEsol": 0.0, "RPBE": 0.0}}, "halfway between those": {"as an extra atom that has pushed Ni off its site": {"r²SCAN": 0.25, "PBEsol": 0.19, "RPBE": 0.23}, "off the middle of the Al site 1a": {"r²SCAN": 3.88, "PBEsol": 3.83, "RPBE": 3.54}, "bound to a vacancy on the Al site 2d": {"r²SCAN": 2.88, "PBEsol": 2.83, "RPBE": 2.56}, "bound to a vacancy on the Ni site": {"r²SCAN": 0.0, "PBEsol": 0.0, "RPBE": 0.0}}}, "series": ["The resistivity of O between the sites in conductors for wiring", "The resistivity of foreign atoms between the sites of Ni2Al3", "The resistivity of O in place of an atom in conductors for wiring", "The resistivity of foreign atoms on the Al site 1a of Ni2Al3", "The resistivity of foreign atoms on the Al site 2d of Ni2Al3", "The resistivity of foreign atoms on the Ni site of Ni2Al3", "The resistivity of O paired with a vacancy or a displaced atom in conductors for wiring"], "structures, in r²SCAN": {"crystal": {"primitive vectors, Å": [[4.0062, 0.0, 0.0], [-2.0031, 3.4695, 0.0], [0.0, 0.0, 4.866]], "atoms, Å": ["Al 0 0 0", "Al 0 2.313 3.1547", "Al 2.0031 1.1565 1.7113", "Ni 0 2.313 0.7111", "Ni 2.0031 1.1565 4.1549"], "supercell, in primitive vectors": [[0, 0, 3], [2, 4, 1], [-2, 2, -1]]}, "O as an extra atom that has pushed Ni off its site": {"place in the crystal, Å": [-6.796, -0.572, 11.382], "nearest atoms, from there": ["O 0 0 0", "Al 0.741 -0.551 1.583", "Al 0.712 1.774 0.066", "Al -1.08 0.527 -1.575", "Al -1.172 -1.636 0.037", "Ni 0.802 1.81 -2.41", "Ni 0.792 1.752 2.534", "Ni 0.795 -2.978 0.872", "Ni -1.266 -1.76 -2.403", "Ni -1.212 2.898 -0.956", "Ni -1.186 -1.785 2.504", "Al 2.766 0.567 -1.786", "Ni -3.18 -0.587 -0.947", "Al 0.792 -2.816 -1.715", "Al 2.879 -1.804 0.033", "Al 0.765 -0.568 -3.303", "Al -1.231 2.91 1.517", "Al -1.224 0.575 3.244", "Al -3.211 -0.6 1.504", "Al -3.208 1.726 0.06", "Ni 2.718 -1.752 2.442", "Ni 2.752 2.834 -0.938", "Ni 2.819 -1.739 -2.377", "Ni 0.778 -0.57 3.963", "Ni -1.152 -3.998 -0.908", "Al 2.777 2.869 1.506", "Al 2.783 0.577 3.213"]}, "O off the middle of the Al site 1a": {"place in the crystal, Å": [0.0, 0.0, 0.0], "nearest atoms, from there": ["O 0.825 0.476 0.784", "Ni 0.002 2.259 0.684", "Ni 1.957 -1.128 0.684", "Ni 1.95 1.126 -0.732", "Ni -0.011 -2.313 -0.727", "Ni -2.008 1.147 -0.727", "Ni -2.02 -1.167 0.713", "Al -1.955 -1.128 -1.693", "Al -0.036 -2.302 1.692", "Al -2.011 1.12 1.692", "Al -0.039 2.301 -1.744", "Al 1.973 -1.185 -1.744", "Al 2.105 1.215 1.803", "Al 1.989 1.149 -3.153", "Al -2.003 -1.156 3.148", "Al -0.013 -2.315 -3.164", "Al -2.012 1.146 -3.164", "Al -0.018 2.339 3.184", "Al 2.017 -1.186 3.184", "Al -1.994 3.445 0.005", "Al 1.987 -3.449 0.005", "Al -2.004 -3.463 -0.01", "Al -4.001 -0.005 -0.01", "Al 4.019 0.006 -0.015", "Al 2.015 3.477 -0.015", "Ni 0.003 4.609 -0.715", "Ni 3.993 -2.302 -0.715"]}, "O bound to a vacancy on the Al site 2d": {"place in the crystal, Å": [0.0, 2.313, 3.155], "nearest atoms, from there": ["O 0 -1.233 -1.388", "Ni 0 -0.01 2.388", "Ni 0 2.359 0.998", "Al 1.856 -1.162 -1.345", "Al -1.856 -1.162 -1.345", "Ni 2.089 -1.209 1.061", "Ni -2.089 -1.209 1.061", "Ni 0 0.192 -2.652", "Al 0 2.315 -1.427", "Al 1.964 1.122 1.603", "Al -1.964 1.122 1.603", "Al 0 -2.277 1.619", "Al 0 -2.289 -3.052", "Al 2.033 1.187 -3.204", "Al -2.033 1.187 -3.204", "Al 3.982 -0.021 -0.002", "Al -3.982 -0.021 -0.002", "Al 1.995 3.474 -0.007", "Al -1.995 3.474 -0.007", "Al 2.036 -3.492 0.007", "Al -2.036 -3.492 0.007", "Al 0 2.293 3.403", "Al 1.993 -1.151 3.431", "Al -1.993 -1.151 3.431", "Ni 2.015 -1.155 -3.856", "Ni -2.015 -1.155 -3.856", "Ni 0 2.333 -3.888"]}, "O bound to a vacancy on the Ni site": {"place in the crystal, Å": [0.0, 2.313, 0.711], "nearest atoms, from there": ["O 0 -0.619 1.002", "Al 0 -0.005 -2.36", "Al 1.832 -1.178 0.982", "Al -1.832 -1.178 0.982", "Al 1.981 1.154 -0.85", "Al -1.981 1.154 -0.85", "Al 0 -2.3 -0.879", "Al 0 0.025 2.652", "Al 0 2.494 1", "Ni 0 2.34 -1.419", "Ni 2.046 -1.181 -1.459", "Ni -2.046 -1.181 -1.459", "Ni 3.917 -0.001 0.003", "Ni -3.917 -0.001 0.003", "Ni 1.975 -3.44 -0.014", "Ni -1.975 -3.44 -0.014", "Ni 1.993 3.446 -0.005", "Ni -1.993 3.446 -0.005", "Ni 0 2.302 3.412", "Ni 2.015 -1.161 3.481", "Ni -2.015 -1.161 3.481", "Al 0 2.302 -3.856", "Al 1.994 -1.149 -3.867", "Al -1.994 -1.149 -3.867", "Al 3.945 -0.018 2.435", "Al -3.945 -0.018 2.435"]}, "O at a vacancy of Ni, near Ni on the Al site 1a": {"place of the site that lost its atom, Å": [0.0, 0.0, 0.0], "nearest atoms, from there": ["Ni 0.02 0.012 0.186", "Ni 0.009 -2.304 -0.705", "Ni -1.991 1.16 -0.705", "Ni -2.002 -1.156 0.725", "O 1.515 0.875 -1.699", "Ni -0.056 2.371 0.755", "Ni 2.025 -1.234 0.755", "Al 0.07 2.08 -1.65", "Al 1.836 -0.98 -1.65", "Al 1.909 1.102 1.601", "Al -1.919 -1.108 -1.685", "Al 0.003 -2.255 1.702", "Al -1.951 1.13 1.702", "Al 0.022 -2.32 -3.16", "Al -1.998 1.179 -3.16", "Al 0.011 2.325 3.161", "Al 2.019 -1.153 3.161", "Al -2.014 -1.163 3.166", "Al 3.991 0.01 0.144", "Al 2.004 3.451 0.144", "Al -1.997 -3.463 0.001", "Al -3.998 0.002 0.001", "Al -2.018 3.473 -0.021", "Al 1.999 -3.484 -0.021", "Al 2.033 1.174 -3.367", "Ni 0.039 4.551 -0.715", "Ni 3.961 -2.242 -0.715", "Ni -0.009 2.315 -4.187", "Ni 2.001 -1.165 -4.187", "Al 4.159 2.401 -1.714"]}, "O at a vacancy of Ni, near Ni on the Al site 2d": {"place of the site that lost its atom, Å": [0.0, 2.313, 3.155], "nearest atoms, from there": ["Ni 0 0 0.047", "Ni 0 0.003 -2.492", "Al 0 2.176 -1.381", "Al 1.881 -1.088 -1.394", "Al -1.881 -1.088 -1.394", "Al 0 -2.21 1.353", "Al 1.894 1.1 1.418", "Al -1.894 1.1 1.418", "Ni 2.098 -1.214 0.973", "Ni -2.098 -1.214 0.973", "Ni 0 2.409 1.012", "O 0 -0.565 3.429", "Al 2.008 1.161 -3.167", "Al -2.008 1.161 -3.167", "Al 0 -2.318 -3.176", "Al 1.803 -1.169 3.39", "Al -1.803 -1.169 3.39", "Al 4.037 -0.023 -0.021", "Al -4.037 -0.023 -0.021", "Al 1.997 3.513 -0.022", "Al -1.997 3.513 -0.022", "Al 2.056 -3.493 -0.029", "Al -2.056 -3.493 -0.029", "Al 0 2.489 3.421", "Ni 2.013 -1.161 -3.849", "Ni -2.013 -1.161 -3.849", "Ni 0 2.326 -3.848", "Al 0 0.035 5.087", "Ni 2.012 -1.16 5.904", "Ni -2.012 -1.16 5.904"]}}, "run_times": ["r²SCAN relaxation of the perfect crystal in our DFT code (5 atoms): 13 s on 8 vCPUs (AMD EPYC).", "r²SCAN relaxations from several starts, without symmetry, in our DFT code, 10 runs (90 to 91 atoms): 328 to 4,677 s each on 16 vCPUs (AMD EPYC, AMD EPYC 9755, Intel Xeon, Intel Xeon 6975P-C).", "r²SCAN relaxation in our DFT code, 12 runs (180 to 181 atoms): 222 to 869 s each on 16 vCPUs (AMD EPYC, AMD EPYC 9755, Intel Xeon, Intel Xeon 6975P-C).", "r²SCAN search for lower electronic states in our DFT code, 6 runs (90 to 91 atoms): 246 to 676 s each on 16 vCPUs (AMD EPYC, Intel Xeon, Intel Xeon 6975P-C).", "PBEsol stresses of the perfect crystal, for its volume, in our DFT code (5 atoms): 15 s on 8 vCPUs (AMD EPYC).", "PBEsol search for lower electronic states in our DFT code, 6 runs (90 to 91 atoms): 122 to 397 s each on 16 vCPUs (AMD EPYC, Intel Xeon, Intel Xeon 6975P-C, Intel Xeon Platinum 8488C).", "RPBE stresses of the perfect crystal, for its volume, in our DFT code (5 atoms): 14 s on 8 vCPUs (AMD EPYC).", "RPBE search for lower electronic states in our DFT code, 6 runs (90 to 91 atoms): 172 to 852 s each on 16 vCPUs (AMD EPYC, AMD EPYC 9755, Intel Xeon).", "r²SCAN residual resistivity in our DFT code, 14 runs (90 to 181 atoms): 86 to 811 s each on 16 vCPUs (AMD EPYC, AMD EPYC 9755, AMD EPYC 9R45, Intel Xeon, Intel Xeon 6975P-C, Intel Xeon Platinum 8488C).", "PBEsol residual resistivity in our DFT code, 6 runs (180 to 181 atoms): 156 to 907 s each on 16 vCPUs (AMD EPYC, Intel Xeon, Intel Xeon 6975P-C).", "RPBE residual resistivity in our DFT code, 6 runs (180 to 181 atoms): 212 to 591 s each on 16 vCPUs (AMD EPYC, Intel Xeon, Intel Xeon 6975P-C).", "LAK stresses of the perfect crystal, for its volume, in our DFT code (5 atoms): 19 s on 8 vCPUs (AMD EPYC).", "LAK residual resistivity in our DFT code, 5 runs (180 to 181 atoms): 517 to 683 s each on 16 vCPUs (Intel Xeon, Intel Xeon 6975P-C).", "r²SCAN single point on the perfect supercell in our DFT code, 2 runs (90 to 180 atoms): 17 to 19 s each on 16 vCPUs (AMD EPYC).", "PBEsol single point on the perfect supercell in our DFT code (180 atoms): 18 s on 16 vCPUs (AMD EPYC).", "RPBE single point on the perfect supercell in our DFT code (180 atoms): 15 s on 16 vCPUs (AMD EPYC).", "r²SCAN stresses of the perfect crystal, for its volume, in our DFT code (5 atoms): 42 s on 8 vCPUs (Intel Xeon).", "r²SCAN relaxation in our DFT code, in which at least one calculation stopped for want of memory: 244 s on 16 vCPUs (AMD EPYC).", "r²SCAN relaxation in our DFT code (180 atoms): 47 s on one H100.", "r²SCAN residual resistivity in our DFT code, in which at least one calculation stopped for want of memory: 595 s on 16 vCPUs (Intel Xeon).", "r²SCAN residual resistivity in our DFT code (180 atoms): 35 s on one H100."]}